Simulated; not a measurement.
{"subject": "SiGe with Be on 3.12% of the Si sites (7.3×10²⁰ cm⁻³)", "series": ["Dopants on 3.12% of the Si sites of SiGe (7.3×10²⁰ cm⁻³)", "Be on Si in SiGe"], "host": {"name": "SiGe", "space_group": "F-43m", "conventional_vectors_ang": {"a": [5.547, 0.0, 0.0], "b": [0.0, 5.547, 0.0], "c": [0.0, 0.0, 5.547]}, "about": "Its lattice was relaxed beforehand in our DFT code, with r²SCAN. It's an ordered model of an alloy whose real crystals are usually disordered.", "conduction_edge_at": "0.83 of the way from Γ to X", "valence_edge_at": "Γ"}, "cell": {"about": "One neutral dopant in a periodic cell with the undoped lattice, so the dopants form an ordered array, all of them substitutional, with no pairs, clusters or compensating defects. It doesn't show whether so much can be dissolved, or how much of it would be active in a real sample. In particular, one neutral dopant can't form a negative DX centre by taking another's electron.", "formula": "Ge32Si31Be", "nearest_dopants_apart_ang": 11.1, "vectors_ang": [[11.094, 0.0, 0.0], [0.0, 11.094, 0.0], [0.0, 0.0, 11.094]]}, "structure": {"method": "r²SCAN in VASP 6.6.1 (our patched build), on a k-mesh of 3×3×3, through Γ, with our own optimiser. PBEsol first relaxed 6 starts with no symmetry in a cell of 64 atoms: the dopant on its site, with its neighbours moved out or in, with a bond broken in either of two ways, and shaken. r²SCAN then relaxed the lowest few there, each with the symmetry that it nearly had, and the best once more with no symmetry and a bond stretched. A form with less symmetry is taken only if it's lower by about 0.03 eV. In r²SCAN, a dopant whose valence differs from the replaced atom's began with a moment, and unless one is given lost it, or was lower without it. A hybrid's own relaxation, which wasn't run, might trap a carrier that this leaves free.", "site": "Si site, beside 4 Ge", "point_group": "-43m", "keeps_the_site's_symmetry": true, "dopant's_move_ang": 0.0, "bonds_ang": ["Ge 2.262", "Ge 2.262", "Ge 2.262", "Ge 2.262"], "the_replaced_atom's_bonds_ang": ["Ge 2.402", "Ge 2.402", "Ge 2.402", "Ge 2.402"], "atoms_near_the_dopant_ang": ["Be 0.000 0.000 0.000", "Ge -1.306 -1.306 -1.306", "Ge -1.306 1.306 1.306", "Ge 1.306 -1.306 1.306", "Ge 1.306 1.306 -1.306", "Si -0.025 2.748 2.748", "Si 0.025 2.748 -2.748", "Si 0.025 -2.748 2.748", "Si -0.025 -2.748 -2.748", "Si 2.748 -0.025 2.748", "Si 2.748 0.025 -2.748", "Si 2.748 2.748 -0.025", "Si 2.748 -2.748 0.025", "Si -2.748 0.025 2.748", "Si -2.748 -0.025 -2.748", "Si -2.748 2.748 0.025", "Si -2.748 -2.748 -0.025"]}, "lattice_strain": {"method": "r²SCAN in VASP 6.6.1 (our patched build): the doped cell's stress, less the undoped cell's and corrected for the plane waves' cutoff and the forces left on its atoms, over the host's stiffness. This is the strain that would free the cell, to first order, averaged over the dopant's orientations. It includes the free carriers' own effect. The bands below are at the undoped lattice, and the gap's further change is the undoped host's under this strain, in r²SCAN.", "known_error": "Against measured lattices, for 17 dopants in Si, Ge, diamond, GaAs, GaSb and two oxides, the median error in the strain over the dopants' density was 0.25 Å³, or 9%, with every sign right, which passed our check. In those oxides, Nb's in SrTiO₃ was 1% too large, and Sn's in In₂O₃ 37% too small. It has no layered host.", "mean_linear_strain_percent": -0.187, "linear_strain_over_the_dopants'_density_ang3": -2.55, "gap's_further_change_eV": -0.009}, "bands": {"method": "Each method is a self-consistent run in VASP 6.6.1 (our patched build) on the structure above, with a Gaussian smearing of 0.08 eV and no spin–orbit coupling. Our own script unfolds its orbitals by projecting them on the host's Bloch states. A doped cell's band edge is where most of the weight of the host's edge state has gone, so the dopant's own states may lie in the gap beyond it. Where the dopant splits degenerate states, an edge or valley is the mean of those that fold onto one k-point of the cell. Changes are from the same cell with no dopant, and an edge's own shift is against the mean potential at the cores of the host's atoms beyond the dopant's neighbours. A share on an atom is that of the weight within all the atoms' spheres. Carriers count as free where over half of their orbital (or 35%, if that gives a whole number of them) lies on the host's few states nearest the edge, or nearly all on its nearest dozen, and the edge itself holds some. Two filled orbitals that share one such state evenly count as one. The plane waves reach 330 eV, with the PAW files Be_GW, Ge_GW and Si_GW. The undoped host's Fermi surface for that many carriers comes from fine k-meshes of its primitive cell, in the same method, at 0 K, and gives the rigid bands' values. The unfolded band's shift and slope at 4 pairs of k-points then give the values with the dopant, and those with the same carriers in a uniform background in its place. Those points lie away from the array's Bragg planes, on HSE06's surface for the nearest of 0.5, 1, 2 or 3 carriers in the cell. An ordered array also slows an orbital just by mixing in the host's states that it folds nearby, as a random alloy wouldn't. So the slope is divided by that which the same mixture of up to 14 of the nearest would have in the rigid bands. The Fermi level and the edges keep the array's repulsion between those states, except among nearly level ones, whose mean is taken. The optical mass is ne²/ε₀ωp², with ωp unscreened, so a measured plasma edge lies lower by about √ε∞. It has no enhancement by phonons. None of these functionals has the carriers' dynamical screening, which narrows a real doped crystal's gap, and only the hybrid has part of their exchange. The array folds host states near the valence edge onto each other, and the dopant's self-consistent potential mixes them. The scattering potential is the root-mean-square matrix element between those that first become nearly level, about 0.34 eV from the edge and 0.57 Å⁻¹ apart, times the cell's volume. Where a second band is nearly level at the same wavevector, the mean includes the element with it too, which may be zero by symmetry. In the Born approximation the rate of scattering between them goes as its square. It isn't a mobility, and says nothing of scattering between other states. It's left out where the dopant mixes them strongly with further levels.", "known_error": "The masses missed our check against measured plasma energies: for 10 pairs of host and dopant, HSE06's median error was 32%, and the meta-GGAs' 19 to 34%. In HSE06, Mo in In₂O₃ got no mass, and counts as a miss. P in Ge was within 1%, Sn in In₂O₃ about 10% too light, C in GaAs 45% too heavy, and Nb in SrTiO₃ 65% too light. Two labs' masses for Al in ZnO themselves differ by a factor of 1.8. The rise of the absorption edge, or of the Fermi level over the valence edge, missed our check: for 10 donors in oxides and GaN, HSE06's was always above the measured one, by a median of 0.24 eV, or 82%, and the meta-GGAs' by 0.23 to 0.29 eV. It had the right order in 39 of the 41 pairs of one lab's samples that differ by over 0.05 eV. The gap's narrowing by carriers missed our check: for Si in β-Ga₂O₃ and Zn in GaAs, HSE06 gave only about 12% of that inferred from measurements, and the meta-GGAs about 5%. In our tests on F in ZnO and Al in Si, a cutoff of 620 eV with finer grids moved the meta-GGAs' change of gap, Fermi level and mass by at most 1%. For Al in 54 atoms of Si, a finer k-mesh moved HSE06's by 3%, 1% and under 1%. The array's shape matters. For 147 dopants in two shapes of cell, scaled to one concentration, r²SCAN's change of gap differed by a median of 0.012 eV (28% of it), and for one in ten by over 0.04 eV, or more than its own size. Between two shapes of cell, for 120 donors and acceptors in r²SCAN, the dopant's effect on the Fermi level differed by a median of 0.006 eV (2% of its depth), and for one in ten by over 0.04 eV (9%). Its effect on the mass differed by under 4% of the mass for nine in ten.", "HSE06, a screened hybrid": {"k_mesh": "2×2×2, shifted off Γ", "spin": "It was run without spin.", "outcome": "Each dopant gives 2 free holes to the host's valence band, or 1.5×10²¹ cm⁻³.", "undoped_gap_eV": 1.091, "gap_change_eV": -0.136, "conduction_edge": {"shift_eV": 0.09, "weight_kept_percent": 99, "on_the_dopant_percent": 0.4}, "valence_edge": {"shift_eV": 0.226, "weight_kept_percent": 95, "on_the_dopant_percent": 3.0}, "next_valleys": [{"band": "conduction", "at": "L", "from_the_edge_when_undoped_eV": 0.427, "change_eV": 0.013}], "free_holes": {"with_the_dopant": {"fermi_level_below_the_valence_edge_eV": 0.427, "fermi_level_below_the_conduction_edge_eV": 1.383, "optical_mass_in_electron_masses": 0.342, "unscreened_plasma_energy_eV": 2.43}, "undoped_in_a_uniform_background": {"gap_change_eV": -0.012, "fermi_level_below_the_valence_edge_eV": 0.454, "optical_mass_in_electron_masses": 0.341, "unscreened_plasma_energy_eV": 2.43}, "undoped_with_rigid_bands": {"fermi_level_below_the_valence_edge_eV": 0.446, "optical_mass_in_electron_masses": 0.344, "unscreened_plasma_energy_eV": 2.42, "states_at_the_fermi_level_per_eV_cm3": 5.4e+21}}, "band_at_the_fermi_surface": {"slope_over_the_undoped_band's": 1.01, "at_each_pair_of_k_points": [1.03, 1.0, 1.0, 1.0], "with_only_the_seven_nearest_put_down_to_the_array": 0.97, "with_the_array's_own_slowing": 0.94, "weight_kept_percent": 83, "on_the_dopant_percent": 4.6, "mostly_in_its_shell": "p", "on_the_replaced_atom_when_undoped_percent": 1.3}, "scattering_potential_for_holes_eV_ang3": 96.0}, "r²SCAN, a meta-GGA": {"k_mesh": "6×6×6, shifted off Γ", "spin": "It was run without spin.", "outcome": "Each dopant gives 2 free holes to the host's valence band, or 1.5×10²¹ cm⁻³.", "undoped_gap_eV": 0.774, "gap_change_eV": -0.082, "conduction_edge": {"shift_eV": 0.094, "weight_kept_percent": 99, "on_the_dopant_percent": 0.4}, "valence_edge": {"shift_eV": 0.175, "weight_kept_percent": 95, "on_the_dopant_percent": 2.8}, "next_valleys": [{"band": "conduction", "at": "L", "from_the_edge_when_undoped_eV": 0.421, "change_eV": 0.012}], "free_holes": {"with_the_dopant": {"fermi_level_below_the_valence_edge_eV": 0.424, "fermi_level_below_the_conduction_edge_eV": 1.116, "optical_mass_in_electron_masses": 0.347, "unscreened_plasma_energy_eV": 2.41}, "undoped_in_a_uniform_background": {"gap_change_eV": 0.032, "fermi_level_below_the_valence_edge_eV": 0.447, "optical_mass_in_electron_masses": 0.345, "unscreened_plasma_energy_eV": 2.42}, "undoped_with_rigid_bands": {"fermi_level_below_the_valence_edge_eV": 0.451, "optical_mass_in_electron_masses": 0.342, "unscreened_plasma_energy_eV": 2.43, "states_at_the_fermi_level_per_eV_cm3": 5.5e+21}, "rigid_bands'_change_with_spin_orbit_coupling": {"fermi_level's_depth_eV": 0.056, "optical_mass_percent": 6}}, "band_at_the_fermi_surface": {"slope_over_the_undoped_band's": 0.99, "at_each_pair_of_k_points": [1.01, 0.98, 0.98, 0.98], "with_only_the_seven_nearest_put_down_to_the_array": 0.95, "with_the_array's_own_slowing": 0.92, "weight_kept_percent": 83, "on_the_dopant_percent": 4.4, "mostly_in_its_shell": "p", "on_the_replaced_atom_when_undoped_percent": 1.3}, "scattering_potential_for_holes_eV_ang3": 87.0}, "TASK, a meta-GGA made for band gaps": {"k_mesh": "6×6×6, shifted off Γ", "spin": "It was run without spin.", "outcome": "Each dopant gives 2 free holes to the host's valence band, or 1.5×10²¹ cm⁻³.", "undoped_gap_eV": 1.105, "gap_change_eV": -0.094, "conduction_edge": {"shift_eV": 0.102, "weight_kept_percent": 99, "on_the_dopant_percent": 0.3}, "valence_edge": {"shift_eV": 0.196, "weight_kept_percent": 95, "on_the_dopant_percent": 2.5}, "next_valleys": [{"band": "conduction", "at": "L", "from_the_edge_when_undoped_eV": 0.541, "change_eV": 0.012}], "free_holes": {"with_the_dopant": {"fermi_level_below_the_valence_edge_eV": 0.469, "fermi_level_below_the_conduction_edge_eV": 1.48, "optical_mass_in_electron_masses": 0.323, "unscreened_plasma_energy_eV": 2.5}, "undoped_in_a_uniform_background": {"gap_change_eV": 0.035, "fermi_level_below_the_valence_edge_eV": 0.498, "optical_mass_in_electron_masses": 0.319, "unscreened_plasma_energy_eV": 2.52}, "undoped_with_rigid_bands": {"fermi_level_below_the_valence_edge_eV": 0.501, "optical_mass_in_electron_masses": 0.317, "unscreened_plasma_energy_eV": 2.52, "states_at_the_fermi_level_per_eV_cm3": 5e+21}}, "band_at_the_fermi_surface": {"slope_over_the_undoped_band's": 0.98, "at_each_pair_of_k_points": [1.0, 0.98, 0.98, 0.98], "with_only_the_seven_nearest_put_down_to_the_array": 0.95, "with_the_array's_own_slowing": 0.91, "weight_kept_percent": 83, "on_the_dopant_percent": 4.1, "mostly_in_its_shell": "p", "on_the_replaced_atom_when_undoped_percent": 1.2}, "scattering_potential_for_holes_eV_ang3": 97.0}, "LAK, a meta-GGA made for gaps and bonding": {"k_mesh": "6×6×6, shifted off Γ", "spin": "It was run without spin.", "outcome": "Each dopant gives 2 free holes to the host's valence band, or 1.5×10²¹ cm⁻³.", "undoped_gap_eV": 1.112, "gap_change_eV": -0.097, "conduction_edge": {"shift_eV": 0.097, "weight_kept_percent": 99, "on_the_dopant_percent": 0.3}, "valence_edge": {"shift_eV": 0.195, "weight_kept_percent": 94, "on_the_dopant_percent": 3.4}, "next_valleys": [{"band": "conduction", "at": "L", "from_the_edge_when_undoped_eV": 0.451, "change_eV": 0.01}], "free_holes": {"with_the_dopant": {"fermi_level_below_the_valence_edge_eV": 0.408, "fermi_level_below_the_conduction_edge_eV": 1.422, "optical_mass_in_electron_masses": 0.366, "unscreened_plasma_energy_eV": 2.35}, "undoped_in_a_uniform_background": {"gap_change_eV": 0.03, "fermi_level_below_the_valence_edge_eV": 0.439, "optical_mass_in_electron_masses": 0.361, "unscreened_plasma_energy_eV": 2.36}, "undoped_with_rigid_bands": {"fermi_level_below_the_valence_edge_eV": 0.442, "optical_mass_in_electron_masses": 0.359, "unscreened_plasma_energy_eV": 2.37, "states_at_the_fermi_level_per_eV_cm3": 5.6e+21}}, "band_at_the_fermi_surface": {"slope_over_the_undoped_band's": 0.98, "at_each_pair_of_k_points": [1.0, 0.98, 0.98, 0.98], "with_only_the_seven_nearest_put_down_to_the_array": 0.94, "with_the_array's_own_slowing": 0.9, "weight_kept_percent": 80, "on_the_dopant_percent": 5.3, "mostly_in_its_shell": "p", "on_the_replaced_atom_when_undoped_percent": 1.3}, "scattering_potential_for_holes_eV_ang3": 97.0}, "agreement": "The methods agree on the number of free carriers. At the undoped lattice the gap narrows in HSE06, r²SCAN, TASK and LAK. Against the rigid bands', the optical mass changes by no more than 8% in HSE06, r²SCAN, TASK and LAK."}, "repeat_in_a_second_code": {"method": "This case was drawn to be run in PBEsol in both VASP and Quantum ESPRESSO 7.5 (PseudoDojo's norm-conserving potentials, at 90 Ry), on the same structure and k-points. That tests the programs and potentials, and not the functional or our unfolding, since both take VASP's weights. Nor are these strains predictions, as the atoms aren't at rest in PBEsol.", "gap_change_eV": {"VASP": -0.066, "Quantum ESPRESSO": -0.065, "difference_percent": 2}, "valence_band's_slope_over_the_undoped_one's": {"VASP": 0.992, "Quantum ESPRESSO": 0.994, "difference_percent": 0}, "scattering_potential_for_holes_eV_ang3": {"VASP": 75, "Quantum ESPRESSO": 75, "difference_percent": 0}, "linear_strain_over_the_dopants'_density_ang3": {"VASP": -2.59, "Quantum ESPRESSO": -2.37, "difference_percent": 8}}, "run_times": ["PBEsol bands of the doped cell in Quantum ESPRESSO (64 atoms): 1,286 s on 32 vCPUs (Intel Xeon).", "PBEsol bands of the undoped cell in Quantum ESPRESSO (64 atoms): 1,435 s on 32 vCPUs (AMD EPYC)."]}